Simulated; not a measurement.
{"title": "Selective deposition: the packing of a layer of HBpin [pinacolborane] on bare Ru(0001)", "series": [{"series": "Selective deposition: a layer of HBpin [pinacolborane] on each surface", "what_changes": "the surface"}, {"series": "Selective deposition: a layer of each inhibitor on bare Ru(0001)", "what_changes": "the inhibitor"}], "layer": "a layer of BC₆H₁₂O₂ from HBpin, held by B–Ru and O–Ru bonds", "equation": "HBpin → BC₆H₁₂O₂* + ½ H₂", "notation": "A star marks what is bound to the surface.", "method": {"slab": "The slab was cut from the bulk crystal, with 4 atomic layers. The lowest 2 are held at the bulk's places. Its pattern was then repeated in a wider cell. For this record DFT relaxed all but the 50 held atoms of the slab's 100 (Ru₁₀₀), in a periodic cell of 13.49 by 13.49 Å at 120° (1.57 nm²) that is 25 Å high.", "dft": "Plane-wave PAW DFT, with a cutoff of 540 eV (around which the plane waves fade out), a 2×2 mesh of k-points shifted from Γ by 0.5 and 0.5 of a step, Gaussian smearing of 0.2 eV and a dipole correction. Each gas is one molecule in a box, at the same cutoff. Structures were converged on r²SCAN+rVV10's own forces, nearly always to 0.04 eV/Å, and to 0.1 unless a doubt says otherwise, by our optimiser, in which a learned potential only chooses the next point. Each energy is then a single point with a search for lower electronic states, magnetic ones included. The values in optB88-vdW, rev-vdW-DF2 and RPBE are such single points on r²SCAN+rVV10's structures, and not those methods' own minima or saddles. RPBE has no dispersion term, so can put a state that dispersion binds, as it does a large adsorbed molecule, far too high.", "form": "Its form is the product of a first reaction on the clean face: scission of its B–H bond. Our rule on r²SCAN+rVV10's rates picked it as the likeliest to last, of the forms that were calculated. The hydrogen that it leaves on the face is taken to go as H₂, with no barrier calculated. The fragment may well go on to lose more, which this layer leaves out.", "search": "Molecules were added one at a time, from 501 starts in all, which the potential PET-MAD (PET-MAD-S 1.6, learned from r²SCAN without spin), with D3(BJ) added, relaxed and ranked. The molecules could change their sites, and evenly spaced starts were tried too. The best were also annealed from 450 K with a second learned potential. At each listed coverage DFT took a few steps from the best few of each search, and relaxed the lowest. A lower packing may exist."}, "known_errors": ["This method's transition states missed our check against measurements: r²SCAN+rVV10 put 18 of 19, mostly of small molecules on silicon and metals, lower against the gas than experiments do, and was off by 0.38 eV on average (76% of their mean size, or 3.7 decades in a rate at 250 °C), and rev-vdW-DF2 by 0.30 eV (59%). A second check judged r²SCAN+rVV10's mean errors by pass marks that we fixed beforehand. Its measurements are mostly of small molecules, and its desorptions mostly of weakly bound ones, near 200 K. The 55 free-energy barriers to desorption from metals were 22% off, mostly too high, which passes, but is no better than guessing one value for all (rev-vdW-DF2 was 30% off, mostly too low, and misses). Without Au and Ag r²SCAN+rVV10's error is 32%, which would miss. The 31 on bare oxides and graphite were 18% off, which passes (rev-vdW-DF2 was 29% off, and misses). The 20 prefactors of desorption were 1.5 decades off, mostly too high, which only just passes, but is no better than guessing one value for all. The 16 free-energy barriers to a first reaction on metals were 26% off, mostly too low, which misses (rev-vdW-DF2 was 26% off, mostly too low, and misses). The 14 free-energy barriers to a layer's decomposition on metals were 51% off, mostly too high, which misses, and is no better than guessing one value for all (rev-vdW-DF2 was 50% off, and misses). The worst was four times too high, in a perfect layer that left its fragments no free site, and 3 more layers gave no value. The 10 chances that a precursor reacts at a collision were 4.2 decades off, too high in 8, which misses, and is no better than guessing one value for all (rev-vdW-DF2 was 4.0 decades off, too high in 8, and misses). About half of those references are our estimates from the dose that saturates a face, whereas the calculation is for its best site. The 12 chances that H₂ or CH₄ reacts at a collision with a metal were 1.6 decades off, too high in 12, which passes (rev-vdW-DF2 was 1.0 decades off, too high in 10, and passes). The 43 full layers' densities were 27% off, which misses. On metals the outcome was right for 42 of 43 molecules that react on heating, and 18 of 27 that leave whole, which misses. Another 5 of its slowest cases hadn't ended. No rate was checked for a precursor of Mo, Ru or Hf, on a native oxide, or for any precursor on a layer.", "Of 30 random early layers that were searched again, twice as hard and from another seed, 28 (nine on conductors) were compared in r²SCAN+rVV10, as the other two had since been given another form. The full layer's count changed in 10 (36%), by one molecule in seven and by two in three, so its density is rough. At the same coverage the mean energy of adding moved by 0.05 eV on average (4% of its mean size), either way. The first molecule's moved by over 0.1 eV in five, and by 0.69 eV (32%) at most.", "Every molecule takes one form, that of the first on the clean face, and counts only if it lies about as close to the face as that. Later reactions, such as further bonds to the face or cross-links, are left out, as are the barriers to adding each molecule. The cell holds a whole number of molecules, so the density comes in steps of 0.63 per nm². A real layer has disorder and gaps that so small a cell can't show.", "Energies are electronic ones, extrapolated to no smearing, with no zero-point, thermal or entropy terms and no spin–orbit coupling. They hold for this slab and coverage, and the slab's size wasn't varied for this case.", "These are calculated steps on ideal slabs, and no forecast of whether or where a film grows, even where the methods agree. A rule that we built on such steps called 22 of 50 published cases of selective deposition rightly (44%), where always saying “no selectivity” gets 25."], "coverages": {"about": "An energy of adding is the equation's, for each molecule that was added since the row before, and is negative where that is favourable. Heights are those of each molecule's top atom above the clean face's four highest heavy atoms. The hidden share and the widest opening (a circle's diameter) are of the molecules' van der Waals spheres, seen from straight above. The spacing is the mean distance to the nearest molecule's foot. Charges are Bader's, for each molecule's largest fragment. All but the energies are r²SCAN+rVV10's.", "in_order": [{"molecules": 0, "per_nm2": 0.0, "dipole_e_Å": 0.04, "work_function_eV": 5.14}, {"molecules": 1, "per_nm2": 0.6, "energy_of_adding_eV": {"r²SCAN+rVV10": -1.46, "rev-vdW-DF2": -1.14, "optB88-vdW": -1.14, "RPBE": 0.28}, "bonds_to_the_face": {"B–Ru": {"for_each_molecule": 1.0, "mean_Å": 2.11}, "O–Ru": {"for_each_molecule": 2.0, "mean_Å": 2.36}}, "heights_Å": [5.6], "spacing_Å": 13.5, "hidden_share": 0.24, "widest_opening_Å": 8.5, "charge_e": -0.15, "dipole_e_Å": 0.91, "work_function_eV": 4.13}, {"molecules": 2, "per_nm2": 1.3, "bonds_to_the_face": {"B–Ru": {"for_each_molecule": 1.5, "mean_Å": 2.23}, "O–Ru": {"for_each_molecule": 1.0, "mean_Å": 2.24}}, "heights_Å": [5.6, 6.0], "spacing_Å": 3.4, "hidden_share": 0.46, "widest_opening_Å": 6.4, "charge_e": -0.13, "dipole_e_Å": 1.35, "work_function_eV": 3.62}, {"molecules": 3, "per_nm2": 1.9, "bonds_to_the_face": {"B–Ru": {"for_each_molecule": 1.3, "mean_Å": 2.19}, "O–Ru": {"for_each_molecule": 1.0, "mean_Å": 2.22}}, "heights_Å": [5.6, 6.0, 6.1], "spacing_Å": 4.3, "hidden_share": 0.69, "widest_opening_Å": 5.1, "charge_e": -0.14, "dipole_e_Å": 1.64, "work_function_eV": 3.28}, {"molecules": 4, "per_nm2": 2.5, "is": "the full layer", "bonds_to_the_face": {"B–Ru": {"for_each_molecule": 1.5, "mean_Å": 2.27}, "O–Ru": {"for_each_molecule": 1.0, "mean_Å": 2.24}}, "heights_Å": [5.8, 5.9, 6.0, 6.1], "spacing_Å": 4.7, "hidden_share": 0.91, "widest_opening_Å": 1.5, "charge_e": -0.17, "dipole_e_Å": 1.87, "work_function_eV": 3.01}, {"molecules": 5, "per_nm2": 3.2, "is": "one more than the full layer", "bonds_to_the_face": {"B–Ru": {"for_each_molecule": 1.2, "mean_Å": 2.16}, "O–Ru": {"for_each_molecule": 1.0, "mean_Å": 2.24}}, "heights_Å": [5.5, 5.9, 6.1, 6.1, 6.8], "spacing_Å": 4.4, "hidden_share": 0.96, "widest_opening_Å": 1.3, "charge_e": -0.18, "dipole_e_Å": 2.01, "work_function_eV": 2.84}]}, "full_layer": {"criterion": "By our own criterion the layer is full once further molecules would each gain over 1.3 eV less than the first, on average. That is, roughly and within bounds of our own, how much more weakly a molecule could bind and still be taken up and stay at 200 °C.", "molecules": 4, "per_nm2": 2.5, "count_by_each_method_among_the_listed_coverages": {"r²SCAN+rVV10": 4, "rev-vdW-DF2": 4, "optB88-vdW": 4, "RPBE": 4}}, "values": [{"quantity": "the energy of adding the first molecule", "eV": {"r²SCAN+rVV10": -1.46, "rev-vdW-DF2": -1.14, "optB88-vdW": -1.14, "RPBE": 0.28}, "agreement": "The slab's 3 methods with dispersion agree on the sign, and span 0.32 eV, or 22% of r²SCAN+rVV10's value. RPBE, without dispersion, has the opposite sign to r²SCAN+rVV10."}, {"quantity": "the mean energy of adding a molecule, up to the full layer", "eV": {"r²SCAN+rVV10": -1.45, "rev-vdW-DF2": -1.17, "optB88-vdW": -1.26, "RPBE": 0.42}, "agreement": "The slab's 3 methods with dispersion agree on the sign, and span 0.28 eV, or 19% of r²SCAN+rVV10's value. RPBE, without dispersion, has the opposite sign to r²SCAN+rVV10."}], "notes": ["On a 3×3 mesh of k-points, r²SCAN+rVV10 moves the first molecule's energy by +0.02 eV (2%).", "On a 3×3 mesh of k-points, r²SCAN+rVV10 moves the full layer's mean energy by +0.01 eV (1%)."], "structure": {"about": "The full layer as r²SCAN+rVV10 relaxed it, in Å, without the hydrogens on carbon. The vacuum lies along +z.", "cell_in_the_plane": [[13.49, 0.0], [-6.74, 11.68]], "molecules": ["B -0.19 8.96 14.22; O -1.47 9.56 14.44; C -1.56 10.15 15.77; C -2.27 11.48 15.70; C -2.39 9.14 16.56; C -0.05 10.21 16.19; C 0.21 9.81 17.63; C 0.60 11.56 15.92; O 0.60 9.24 15.32", "B 0.08 6.59 14.14; O 1.33 6.02 14.52; C 1.22 5.40 15.84; C 2.01 4.11 15.86; C 1.83 6.42 16.79; C -0.33 5.23 16.00; C -0.86 5.54 17.39; C -0.83 3.88 15.56; O -0.88 6.22 15.09", "B 8.64 5.22 14.27; O 7.26 5.52 14.48; C 6.85 4.99 15.77; C 5.72 5.86 16.28; C 6.37 3.56 15.59; C 8.21 5.08 16.53; C 8.40 4.04 17.61; C 8.47 6.49 17.07; O 9.18 4.84 15.48", "B 0.34 0.19 14.16; O 0.81 -0.66 15.16; C -0.04 -0.54 16.34; C -0.09 -1.90 17.01; C 0.62 0.49 17.25; C -1.40 -0.06 15.74; C -2.24 0.84 16.61; C -2.25 -1.21 15.24; O -0.91 0.73 14.59"], "atoms_of_the_face_that_they_are_bonded_to": "Ru 12.11 0.79 12.34; Ru 1.33 0.77 12.37; Ru 9.44 5.44 12.35; Ru 6.72 5.45 12.33; Ru 1.38 5.43 12.34; Ru -1.39 5.44 12.33; Ru 0.01 7.83 12.45; Ru 6.77 10.07 12.31; Ru -1.38 10.15 12.31"}, "run_times": ["search for a layer's packing with the learned potential PET-MAD and D3(BJ), 5 runs (121 to 205 atoms): 229 to 714 s each on 32 vCPUs (Intel Xeon).", "r²SCAN+rVV10 relaxation, with the learned potential PET-MAD choosing the steps, 3 runs (100 to 163 atoms): 81 to 369 s each on 16 vCPUs (AMD EPYC, Intel Xeon).", "r²SCAN+rVV10 single point, with a search for lower electronic states, 8 runs (100 to 205 atoms): 1,472 to 5,153 s each on 16 vCPUs (AMD EPYC, Intel Xeon).", "anneals by molecular dynamics, and relaxations with a learned potential, and not DFT, 5 runs (121 to 205 atoms): 136 to 171 s each on one shared H100.", "r²SCAN+rVV10 start of a relaxation, with the learned potential PET-MAD choosing the steps, 25 runs (121 to 205 atoms): 211 to 2,022 s each on 16 vCPUs (AMD EPYC, Intel Xeon).", "r²SCAN+rVV10 relaxation of a molecule in the DFT code, with the learned potential PET-MAD choosing the steps, 2 runs (2 to 22 atoms): 11 to 31 s each on 8 vCPUs (AMD EPYC).", "r²SCAN+rVV10 single point of a molecule in the DFT code, with a search for lower electronic states, 2 runs (2 to 22 atoms): 20 to 42 s each on 8 vCPUs (AMD EPYC).", "search for a layer's weakest molecule with the learned potential PET-MAD and D3(BJ) (184 atoms): 83 s on 16 vCPUs (AMD EPYC).", "rev-vdW-DF2 single point, with a search for lower electronic states, 6 runs (100 to 205 atoms): 713 to 2,736 s each on 16 vCPUs (AMD EPYC, Intel Xeon).", "optB88-vdW single point, with a search for lower electronic states, 6 runs (100 to 205 atoms): 640 to 2,681 s each on 16 vCPUs (AMD EPYC, Intel Xeon).", "RPBE single point, with a search for lower electronic states, 6 runs (100 to 205 atoms): 741 to 2,182 s each on 16 vCPUs (AMD EPYC, Intel Xeon).", "rev-vdW-DF2 single point of a molecule in the DFT code, with a search for lower electronic states, 2 runs (2 to 22 atoms): 18 to 40 s each on 8 vCPUs (AMD EPYC, Intel Xeon).", "optB88-vdW single point of a molecule in the DFT code, with a search for lower electronic states, 2 runs (2 to 22 atoms): 16 to 40 s each on 8 vCPUs (AMD EPYC, Intel Xeon).", "RPBE single point of a molecule in the DFT code, with a search for lower electronic states, 2 runs (2 to 22 atoms): 9 to 15 s each on 8 vCPUs (AMD EPYC).", "r²SCAN+rVV10 single point, with a search for lower electronic states, 3 runs (100 to 184 atoms): 842 to 965 s each on 32 vCPUs (AMD EPYC)."]}